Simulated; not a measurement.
{"formula": "Ba2B10O17", "space_group": "P-1", "property": "relaxed structure and ground state", "method": {"name": "BLYP", "program": "dft", "in_general": "The crystal is relaxed with density functional theory in a plane-wave PAW code, using BLYP, a GGA functional, with spin. DFT starts from a learned potential's guess (PET-MAD or PET-OMat) where that lies near the starting structure, and from the starting structure too where the guess goes far. A few collinear magnetic orders are tried wherever a moment survives, and the relaxation keeps the starting symmetry unless such an order lowers it. All this is at 0 K, for perfectly ordered crystals, without zero-point energy, spin–orbit coupling, a Hubbard U or long-range dispersion forces."}, "values": {"volume_Å3_per_atom": 11.63, "density_g_per_cm3": 3.22, "formation_energy_eV_per_atom": -2.689, "band_gap_eV": 5.57, "least_direct_gap_eV": 5.61, "magnetic_order": "none"}, "structure": {"cell": {"a": 6.866, "b": 10.316, "c": 10.41, "alpha": 74.84, "beta": 82.35, "gamma": 71.66}, "sites": [["Ba", "2i", 0.2382, 0.4839, 0.2095], ["Ba", "2i", 0.2416, 0.0236, 0.2817], ["B", "2i", 0.0139, 0.7671, 0.4778], ["B", "2i", 0.1354, 0.2483, 0.9806], ["B", "2i", 0.223, 0.7131, 0.8835], ["B", "2i", 0.2351, 0.5022, 0.5344], ["B", "2i", 0.246, 0.1083, 0.695], ["B", "2i", 0.2837, 0.9914, 0.9492], ["B", "2i", 0.2733, 0.7942, 0.6289], ["B", "2i", 0.3005, 0.3881, 0.7865], ["B", "2i", 0.3538, 0.2458, 0.4776], ["B", "2i", 0.514, 0.7294, 0.0047], ["O", "2i", 0.051, 0.1367, 0.6573], ["O", "2i", 0.081, 0.6813, 0.9816], ["O", "2i", 0.1599, 0.0952, 0.0085], ["O", "2i", 0.125, 0.6257, 0.4552], ["O", "2i", 0.158, 0.3162, 0.8358], ["O", "2i", 0.1617, 0.7734, 0.7532], ["O", "2i", 0.169, 0.2308, 0.4298], ["O", "2i", 0.162, 0.828, 0.5181], ["O", "2i", 0.2602, 0.4905, 0.6679], ["O", "2i", 0.2812, 0.2697, 0.0575], ["O", "2i", 0.3204, 0.0115, 0.812], ["O", "2i", 0.3797, 0.8655, 0.0309], ["O", "2i", 0.3281, 0.3957, 0.4712], ["O", "2i", 0.3959, 0.1571, 0.6133], ["O", "2i", 0.4237, 0.6765, 0.9146], ["O", "2i", 0.474, 0.7929, 0.6221], ["O", "2i", 0.4634, 0.3728, 0.858]], "relaxed_in": "BLYP", "starting_structure": "a measured one from the Crystallography Open Database", "before_relaxation": {"space_group": "P-1", "cell": {"a": 6.713, "b": 9.87, "c": 10, "alpha": 76.86, "beta": 83.2, "gamma": 73.33}, "sites": [["Ba", "2i", 0.2269, 0.4766, 0.2026], ["Ba", "2i", 0.2517, 0.0198, 0.2783], ["B", "2i", 0.0182, 0.7677, 0.4733], ["B", "2i", 0.1418, 0.2532, 0.9828], ["B", "2i", 0.2059, 0.7041, 0.8825], ["B", "2i", 0.2378, 0.5043, 0.5288], ["B", "2i", 0.2439, 0.1106, 0.6989], ["B", "2i", 0.2587, 0.995, 0.9553], ["B", "2i", 0.2772, 0.8027, 0.6299], ["B", "2i", 0.3035, 0.3872, 0.7813], ["B", "2i", 0.3543, 0.2433, 0.4757], ["B", "2i", 0.487, 0.7331, 0.0173], ["O", "2i", 0.0475, 0.135, 0.6623], ["O", "2i", 0.0517, 0.6559, 0.9628], ["O", "2i", 0.123, 0.1037, 0.0101], ["O", "2i", 0.1233, 0.6236, 0.4456], ["O", "2i", 0.1565, 0.3162, 0.8349], ["O", "2i", 0.157, 0.7825, 0.7529], ["O", "2i", 0.1627, 0.2303, 0.429], ["O", "2i", 0.1735, 0.8308, 0.5133], ["O", "2i", 0.248, 0.4976, 0.6664], ["O", "2i", 0.3154, 0.2558, 0.0539], ["O", "2i", 0.3202, 0.0135, 0.8183], ["O", "2i", 0.3457, 0.8702, 0.0435], ["O", "2i", 0.3471, 0.3961, 0.4653], ["O", "2i", 0.3942, 0.1611, 0.6153], ["O", "2i", 0.3974, 0.6653, 0.9311], ["O", "2i", 0.4782, 0.8061, 0.6269], ["O", "2i", 0.4793, 0.3664, 0.8446]]}}, "measured": ["Measured at an unlisted temperature: a = 6.713 Å, b = 9.870 Å, c = 10.000 Å, α = 76.86°, β = 83.20° and γ = 73.33° (Liu et al., Dalton Transactions, 2014; COD 7031260). The relaxed volume is 9.3% larger. In the measured cell, the relaxed fractional coordinates put the farthest atom 0.44 Å from its measured place."], "notes_on_the_results": {"notes": ["Relaxed Ba₂B₁₀O₁₇: space group P-1, 58 atoms in the primitive cell, 11.63 Å³ per atom, 3.22 g/cm³", "Neighbours: Ba1 has 11 O at 2.73 to 3.51 Å [1 more O at 3.93 Å]. Ba2 has 9 O at 2.76 to 3.31 Å [2 more O at 3.44 to 3.50 Å]. B1, B2, B9 and B10 have 4 O at 1.46 to 1.53 Å. B3, B4, B5, B6, B7 and B8 have 3 O at 1.36 to 1.41 Å. O1, O2, O3, O5, O6, O8, O11, O13, O14 and O15 have 2 B at 1.36 to 1.52 Å (120 to 144° apart) and 1 Ba at 2.73 to 2.97 Å. O4, O9, O12 and O16 have 2 B at 1.37 to 1.49 Å (131 to 140° apart) and 1 Ba at 3.14 to 3.44 Å. O7 and O10 have 2 B at 1.46 to 1.49 Å (118° apart) and 2 Ba at 2.84 to 3.11 Å. O17 has 2 B at 1.37 and 1.53 Å (118° apart) and 1 Ba at 2.80 Å. The shortest Ba–B distance is 3.20 Å.", "DFT ends in this structure from a learned potential's guess, which lay near the starting structure.", "Formation energy: −2.689 eV per atom, from bcc Ba (space group Im-3m), α-rhombohedral B (space group R-3m) and O₂ molecules.", "Magnetism: no moments survive from a start with parallel spins.", "Band gap (BLYP): 5.57 eV, indirect, from a point near k = (0.5, 0.07, 0.12) to Γ. The least direct gap is 5.61 eV, at Γ. Here k is in the reciprocal axes of the conventional cell."]}, "run_times": {"this_calculation": ["The learned potential PET-MAD, first guess at the structure, which DFT may not use (58 atoms): 33 s on 4 vCPUs (AMD EPYC).", "BLYP single point, 2 runs (58 atoms): 14 s (18 k-points, spin-polarised) and 31 s (72 k-points) on 16 vCPUs.", "BLYP relaxation (58 atoms, 18 k-points, 8 steps): 15 s on 16 vCPUs (AMD EPYC).", "BLYP single point with band energies, 2 runs (58 atoms, 18 k-points): 15 s (bands at 22 k-points) and 45 s (bands at 95 k-points) on 16 vCPUs.", "Together these used 34 vCPU-minutes."]}}